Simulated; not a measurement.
{"formula": "Gd2SBr2", "space_group": "R-3m", "property": "band gap", "method": {"name": "HSE06, without phonons or spin–orbit coupling", "program": "dft", "known_error": "In our tests HSE06 left no gap in two magnets that are measured to have one of about 1 eV or more."}, "notes": ["The calculation keeps the crystal's symmetry, so it could miss a gap that needs orbitals or charges to order, or atoms to pair.", "The remaining notes are on the crystal's structure and ground state.", "Without a U, r²SCAN+rVV10 can turn an insulating oxide or halide with moments into a metal."], "caution": "The crystal's structure or ground state is in some doubt; see the notes after the results.", "values": {"band_gap_eV": 0.0}, "structure": {"cell": {"a": 3.983, "c": 29.143}, "sites": [["Gd", "6c", 0, 0, 0.3838], ["S", "3a", 0, 0, 0], ["Br", "6c", 0, 0, 0.2199]], "relaxed_in": "r²SCAN+rVV10", "starting_structure": "a calculated one from the Alexandria database"}, "ground_state": {"method": "r²SCAN+rVV10", "program": "dft", "energy_above_hull_meV_per_atom": 0, "band_gap_eV": 0.0, "magnetic_order": "antiferromagnetic"}, "notes_on_the_results": {"notes": ["The valence and conduction bands overlap, by at least 0.17 eV.", "The remaining notes are on the crystal's structure and ground state.", "In its magnetic order, a distortion strains the crystal by up to 0.8% and shifts atoms by up to 0.01 Å, which is averaged out in the structure that is given.", "r²SCAN+rVV10 can choose the wrong magnetic order in a metal."]}, "run_times": {"this_property": ["HSE06 single point with band energies (10 atoms, 70 k-points, bands at 10 k-points, spin-polarised): 52 s on 16 vCPUs (AMD EPYC).", "HSE06 single point with band energies (10 atoms, 70 k-points, bands at 10 k-points, spin-polarised): 81 s on 32 vCPUs (Intel Xeon).", "PBEsol+U single point, 2 runs (10 atoms, 12 k-points, spin-polarised): 9 to 11 s each on 4 vCPUs (Intel Xeon).", "PBEsol+U search for the lowest filling of the orbitals (10 atoms, 12 k-points, spin-polarised, light settings): 22 s on 4 vCPUs (Intel Xeon 6975P-C).", "Together these used 60 vCPU-minutes."]}}